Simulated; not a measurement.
{"formula": "ScZnGe", "space_group": "P6_3/mmc", "property": "optical response and colour of a metal", "method": {"name": "r²SCAN", "program": "dft", "known_error": "In our tests on 21 metals, its reflectance near 633 nm missed the measured one by 4 percentage points in the median, but by 19 to 28 in copper, TiN and AuAl₂, and in an earlier test by 38 in VN."}, "notes": ["The spectrum is that of independent particles, without local fields or spin–orbit coupling. The free electrons' damping isn't calculated, but taken as 0.1 eV. The transitions between bands are smeared by 0.1 eV, and their lifetimes, which would smooth peaks and dips, are left out.", "A reflectance is a flat surface's at normal incidence, and the colour is that of its mirror reflection in daylight. They and ε are means over polarisations. The film is free-standing and has that mean ε, and the sunlight is AM1.5G. The sphere is far smaller than the wavelength, and a value for a range is a mean over photon energy.", "The lowest plasmon is taken as the first energy at which ε₁ rises through zero with an ε₂ under 2, or under 5 if that zero is sharp. The strongest peak of energy loss can lie far higher. Over 8 eV ε₁ often grazes zero, so the plasmon can be many eV wide, and another zero could have counted. Its energy hasn't been tested against measurement."], "values": {"unscreened_plasma_energy_of_free_electrons_eV": 2.48, "least_unscreened_plasma_energy_over_polarisations_eV": 1.85, "polarisation_of_plasmon_and_onset": "across c", "lowest_plasmon_eV": 15.32, "interband_onset_eV": null, "reflectance_percent": {"450 nm": 53, "550 nm": 52, "633 nm": 55, "650 nm": 55}, "permittivity_at_633_nm": {"ε1": 5.0, "ε2": 23}, "interband_ε2": {"0.5 eV": 8.1, "0.75 eV": 17, "1 eV": 28, "1.25 eV": 29, "1.5 eV": 34, "2 eV": 23, "3 eV": 15, "5 eV": 11}, "colour_CIELAB": {"L*": 78, "a*": 2, "b*": 0, "C*": 2}, "sunlight_absorbed_by_an_opaque_piece_percent": 46, "daylight_through_a_10_nm_film_percent": 21, "width_of_hyperbolic_range_eV": 0.04, "absorption_of_a_small_sphere_in_water_um2_per_um3": {"400 to 700 nm": 13, "700 to 1350 nm": 3.3}, "mean_interband_ε2_from_800_to_2500_nm": 25}, "structure": {"cell": {"a": 4.103, "c": 14.551}, "sites": [["Sc", "2a", 0, 0, 0], ["Sc", "2b", 0, 0, 0.25], ["Zn", "4f", "1/3", "2/3", 0.1531], ["Ge", "4f", "1/3", "2/3", 0.6108]], "relaxed_in": "r²SCAN", "starting_structure": "a calculated one, made by putting other elements into a structure from the Materials Project or the Crystallography Open Database and relaxing it with the learned potential PET-OMat"}, "ground_state": {"method": "r²SCAN", "program": "dft", "energy_above_hull_meV_per_atom": 0, "magnetic_order": "none"}, "notes_on_the_results": {"notes": ["The free electrons' plasma energy is 2.48 eV (2.7 across c and 1.8 along c). The plasmon is given for light polarised across c, where the crystal conducts best. That polarisation's ε₁ first rises through zero at 0.45 eV, but with an ε₂ of 13 that is too damped to count as a plasmon. The lowest zero that is sharp, or has little loss, is the plasmon at 15.32 eV.", "Up to 8 eV, the mean ε₂ of the transitions between bands has a local peak of 34 at 1.5 eV. For light polarised across c, the ε₂ of the transitions between bands is already over 1 at 0.3 eV, the lowest energy that is looked at, so no onset is given. A clear window, in which it stays under 1 just above the plasmon, is looked for only where the plasmon lies under 5 eV.", "At 633 nm, by axis, ε is 11 + 23i across c and −6.7 + 21i along c. Depending on the polarisation, it reflects 52% across c and 61% along c, a contrast of 10 points by the unrounded values.", "The absorption of a small sphere of it in water has no strong, clear peak between 0.5 and 5 eV, but rises to 46 μm² per μm³ by 5 eV. The sphere's plasmon needs ε₁ near −3.5 and a small ε₂.", "From 1.61 eV to 2.41 eV, ε₁ is negative for one polarisation and positive for another, and that is the widest of several such stretches. But to count as hyperbolic it has to be larger in size than ε₂ in both, and no such range is 0.05 eV wide. Within that stretch it comes nearest at 1.84 eV, where ε is 11 + 23i across c and −10 + 27i along c."]}, "run_times": {"this_property": ["r²SCAN single point with independent-particle optics (12 atoms, 363 k-points, 158 bands, k·p interpolation between the k-points): 82 s on 4 vCPUs (AMD EPYC)."]}}